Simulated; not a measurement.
{"formula": "VNi2Al5", "space_group": "I4/mmm", "property": "optical response and colour of a metal", "method": {"name": "r²SCAN", "program": "dft", "known_error": "In our tests on 21 metals, its reflectance near 633 nm missed the measured one by 4 percentage points in the median, but by 19 to 28 in copper, TiN and AuAl₂, and in an earlier test by 38 in VN."}, "notes": ["The spectrum is that of independent particles, without local fields or spin–orbit coupling. The free electrons' damping isn't calculated, but taken as 0.1 eV. The transitions between bands are smeared by 0.1 eV, and their lifetimes, which would smooth peaks and dips, are left out.", "A reflectance is a flat surface's at normal incidence, and the colour is that of its mirror reflection in daylight. They and ε are means over polarisations. The film is free-standing and has that mean ε, and the sunlight is AM1.5G. The sphere is far smaller than the wavelength, and a value for a range is a mean over photon energy. The dip is the lowest clear local minimum from 390 to 750 nm, and its place is only rough.", "The lowest plasmon is taken as the first energy at which ε₁ rises through zero with an ε₂ under 2, or under 5 if that zero is sharp. The strongest peak of energy loss can lie far higher. Over 8 eV ε₁ often grazes zero, so the plasmon can be many eV wide, and another zero could have counted. Its energy hasn't been tested against measurement."], "structure": {"cell": {"a": 3.885, "c": 14.007}, "sites": [["V", "2a", 0, 0, 0], ["Ni", "4e", 0, 0, 0.2443], ["Al", "2b", 0, 0, 0.5], ["Al", "8g", 0, 0.5, 0.1424]], "relaxed_in": "r²SCAN", "starting_structure": "a calculated one from the Alexandria database"}, "values": {"unscreened_plasma_energy_of_free_electrons_eV": 3.88, "least_unscreened_plasma_energy_over_polarisations_eV": 2.9, "polarisation_of_plasmon_and_onset": "across c", "lowest_plasmon_eV": 17.83, "interband_onset_eV": null, "reflectance_percent": {"450 nm": 49, "550 nm": 52, "633 nm": 56, "650 nm": 55}, "permittivity_at_633_nm": {"ε1": 5.4, "ε2": 27}, "dip_in_reflectance": {"wavelength_nm": 410, "reflectance_percent": 46}, "interband_ε2": {"0.5 eV": 31, "0.75 eV": 26, "1 eV": 22, "1.25 eV": 23, "1.5 eV": 23, "2 eV": 26, "3 eV": 15, "5 eV": 13}, "colour_CIELAB": {"L*": 78, "a*": 0, "b*": 3, "C*": 3}, "sunlight_absorbed_by_an_opaque_piece_percent": 46, "daylight_through_a_10_nm_film_percent": 19, "width_of_hyperbolic_range_eV": 0.0, "absorption_of_a_small_sphere_in_water_um2_per_um3": {"400 to 700 nm": 12, "700 to 1350 nm": 5.0}, "mean_interband_ε2_from_800_to_2500_nm": 24}, "ground_state": {"method": "r²SCAN", "program": "dft", "energy_above_hull_meV_per_atom": 51, "magnetic_order": "none"}, "notes_on_the_results": {"notes": ["The free electrons' plasma energy is 3.88 eV (4.3 across c and 2.9 along c). The plasmon is given for light polarised across c, where the crystal conducts best. That polarisation's ε₁ first rises through zero at 1.02 eV, but with an ε₂ of 21 that is too damped to count as a plasmon. The lowest zero that is sharp, or has little loss, is the plasmon at 17.83 eV.", "Up to 8 eV, the mean ε₂ of the transitions between bands has a local peak of 27 at 1.9 eV. For light polarised across c, the ε₂ of the transitions between bands is already over 1 at 0.3 eV, the lowest energy that is looked at, so no onset is given. A clear window, in which it stays under 1 just above the plasmon, is looked for only where the plasmon lies under 5 eV.", "At 633 nm, depending on the polarisation, it reflects 55% across c and 58% along c, a contrast of 4 points by the unrounded values.", "The absorption of a small sphere of it in water has no strong, clear peak between 0.5 and 5 eV, but rises to 42 μm² per μm³ by 5 eV. The sphere's plasmon needs ε₁ near −3.5 and a small ε₂.", "From 3.81 eV to 4.53 eV, ε₁ is negative for one polarisation and positive for another, and that is the widest of several such stretches. But to count as hyperbolic it has to be larger in size than ε₂ in both, and no such range is 0.05 eV wide. Within that stretch it comes nearest at 3.96 eV, where ε is 1.5 + 16i across c and −1.0 + 14i along c."]}, "run_times": {"this_property": ["r²SCAN single point with independent-particle optics (8 atoms, 576 k-points, 82 bands, k·p interpolation between the k-points): 54 s on 4 vCPUs (AMD EPYC)."]}}